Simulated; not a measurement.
{"formula": "ZnH2P2O7", "space_group": "C2/c", "property": "refractive index and optical absorption", "method": {"name": "r²SCAN by independent particles, moved to HSE06's gap, without excitons, local fields, phonons or spin–orbit coupling", "program": "dft", "known_error": "In our tests on 54 crystals with direct gaps over 1.2 eV, it missed the refractive index measured below the gap by 3% on average, while Abbe numbers were about a quarter too high, and absorption near the edge was often only half the measured."}, "notes": ["The onsets share the error of HSE06's gap. In our tests on 19 crystals other than halides to which it gave over 6 eV, HSE06 missed the measured gap, mostly an edge of absorption, by 0.65 eV on average, and was usually too narrow.", "The remaining notes are on the crystal's structure and ground state.", "The gap in r²SCAN is typically 20 to 30% too narrow, by our tests."], "values": {"refractive_index_at_long_wavelengths": 1.61, "electronic_permittivity": 2.61, "refractive_index_at_589_nm": 1.62, "refractive_index_at_589_nm_by_polarisation": {"at 47° from c": 1.6, "at 36° from a": 1.61, "along b": 1.67}, "birefringence_at_long_wavelengths": 0.069, "birefringence_at_589_nm": 0.071, "abbe_number": 85, "onset_of_direct_absorption_at_1_per_μm_eV": 7.73, "onset_above_band_gap_eV": 0.45, "onset_of_direct_absorption_at_10_per_μm_eV": 8.86, "direct_absorption_at_589_nm_per_μm": 0, "efficiency_of_an_ideal_solar_cell_0.5_μm_thick_by_direct_absorption_percent": 0.0}, "structure": {"cell": {"a": 6.929, "b": 7.752, "c": 9.23, "beta": 100.94}, "sites": [["Zn", "4a", 0, 0, 0], ["H", "8f", 0.1946, 0.2951, 0.1355], ["P", "8f", 0.1728, 0.3734, 0.6862], ["O", "4e", 0, 0.5321, 0.25], ["O", "8f", 0.0973, 0.2152, 0.6047], ["O", "8f", 0.1716, 0.1745, 0.1702], ["O", "8f", 0.2415, 0.0134, 0.8952]], "relaxed_in": "r²SCAN", "starting_structure": "a guess, made by putting other elements into another crystal's structure, and relaxing or resizing it with learned potentials"}, "ground_state": {"method": "r²SCAN", "program": "dft", "energy_above_hull_meV_per_atom": 0, "magnetic_order": "none"}, "notes_on_the_results": {"notes": ["Every transition is moved up by 1.30 eV, which makes the least direct gap 7.31 eV, as in HSE06. That is also its band gap, to within 0.02 eV.", "The transition across r²SCAN's least direct gap, at Γ, is forbidden or nearly so: its Kane energy 2|p|²/m is under 0.01 eV. The first transition at that point whose mean Kane energy is 1 eV or more lies 1.00 eV higher.", "Direct absorption that is under 1 per μm, but can still matter in a thick piece, begins at the least direct gap of 7.31 eV.", "Some polarisation reaches 1 per μm at 7.63 eV, and at 7.77 eV all of them do, a spread of 0.14 eV. The first polarisation lies at 25° from a and the last along c, 52° apart.", "Up to 14 eV, the mean ε₂, smoothed by 0.1 eV, has peaks of 1.3 at 9.6 eV, 3.7 at 11.7 eV and 3.5 at 12.5 eV."]}, "run_times": {"this_property": ["HSE06 single point with band energies (24 atoms, 30 k-points, bands at 4 k-points): 19 s on 16 vCPUs (AMD EPYC).", "r²SCAN single point with independent-particle optics (24 atoms, 72 k-points, 36-point k-mesh for the optics, 129 bands, k·p interpolation between the k-points): 95 s on 4 vCPUs (Intel Xeon).", "r²SCAN single point with independent-particle optics (24 atoms, 72 k-points, 1 k-point for the optics, 43 empty bands): 42 s on 4 vCPUs (Intel Xeon).", "Together these used 14 vCPU-minutes."]}}